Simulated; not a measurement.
{"formula": "SrLa2In3", "space_group": "P4/mmm", "property": "optical response and colour of a metal", "method": {"name": "r²SCAN", "program": "dft", "known_error": "In our tests on 21 metals, its reflectance near 633 nm missed the measured one by 4 percentage points in the median, but by 19 to 28 in copper, TiN and AuAl₂, and in an earlier test by 38 in VN."}, "notes": ["The spectrum is that of independent particles, without local fields or spin–orbit coupling. The free electrons' damping isn't calculated, but taken as 0.1 eV. The transitions between bands are smeared by 0.1 eV, and their lifetimes, which would smooth peaks and dips, are left out.", "A reflectance is a flat surface's at normal incidence, and the colour is that of its mirror reflection in daylight. They and ε are means over polarisations. The film is free-standing and has that mean ε, and the sunlight is AM1.5G. The sphere is far smaller than the wavelength, and a value for a range is a mean over photon energy.", "r²SCAN misplaces the f levels of La, so the transitions from or to them are unreliable.", "The lowest plasmon is taken as the first energy at which ε₁ rises through zero with an ε₂ under 2, or under 5 if that zero is sharp. The strongest peak of energy loss can lie far higher. Over 8 eV ε₁ often grazes zero, so the plasmon can be many eV wide, and another zero could have counted. Its energy hasn't been tested against measurement."], "values": {"unscreened_plasma_energy_of_free_electrons_eV": 3.42, "least_unscreened_plasma_energy_over_polarisations_eV": 2.92, "polarisation_of_plasmon_and_onset": "across c", "lowest_plasmon_eV": 10.21, "interband_onset_eV": null, "reflectance_percent": {"450 nm": 59, "550 nm": 63, "633 nm": 62, "650 nm": 62}, "permittivity_at_633_nm": {"ε1": -7.0, "ε2": 21}, "interband_ε2": {"0.5 eV": 35, "0.75 eV": 33, "1 eV": 40, "1.25 eV": 33, "1.5 eV": 30, "2 eV": 20, "3 eV": 7.8, "5 eV": 4.2}, "plasmonic_quality_−ε1/ε2_at_633_nm": 0.33, "colour_CIELAB": {"L*": 83, "a*": -2, "b*": 3, "C*": 4}, "sunlight_absorbed_by_an_opaque_piece_percent": 39, "daylight_through_a_10_nm_film_percent": 24, "width_of_hyperbolic_range_eV": 0.0, "absorption_of_a_small_sphere_in_water_um2_per_um3": {"400 to 700 nm": 21, "700 to 1350 nm": 4.6}, "mean_interband_ε2_from_800_to_2500_nm": 35}, "structure": {"cell": {"a": 4.012, "c": 11.875}, "sites": [["Sr", "1a", 0, 0, 0], ["La", "2g", 0, 0, 0.3335], ["In", "1d", 0.5, 0.5, 0.5], ["In", "2h", 0.5, 0.5, 0.1759]], "relaxed_in": "r²SCAN", "starting_structure": "a calculated one from the Alexandria database"}, "ground_state": {"method": "r²SCAN", "program": "dft", "energy_above_hull_meV_per_atom": 31, "magnetic_order": "none"}, "notes_on_the_results": {"notes": ["The free electrons' plasma energy is 3.42 eV (3.6 across c and 2.9 along c). The plasmon is given for light polarised across c, where the crystal conducts best. That polarisation's ε₁ first rises through zero at 0.57 eV, but with an ε₂ of 35 that is too damped to count as a plasmon. The lowest zero that is sharp, or has little loss, is the plasmon at 10.21 eV.", "Up to 8 eV, the mean ε₂ of the transitions between bands has local peaks of 43 at 1.0 eV and 5.5 at 5.6 eV. For light polarised across c, the ε₂ of the transitions between bands is already over 1 at 0.3 eV, the lowest energy that is looked at, so no onset is given. A clear window, in which it stays under 1 just above the plasmon, is looked for only where the plasmon lies under 5 eV.", "At 633 nm, depending on the polarisation, it reflects 62% across c and 60% along c, a contrast of 3 points by the unrounded values.", "Between 0.5 and 5 eV, a small sphere of it in water absorbs with its most prominent peak at 4.56 eV, where its cross-section for each volume is 105 μm² per μm³ and ε is −2.5 + 4.1i for the polarisation that absorbs most. The sphere's plasmon needs ε₁ near −3.5 and a small ε₂.", "From 0.91 eV to 1.17 eV, ε₁ is negative for one polarisation and positive for another, and that is the widest of several such stretches. But to count as hyperbolic it has to be larger in size than ε₂ in both, and no such range is 0.05 eV wide. Within that stretch it comes nearest at 1.00 eV, where ε is 6.1 + 44i across c and −4.6 + 37i along c."]}, "run_times": {"this_property": ["r²SCAN single point with independent-particle optics (6 atoms, 324 k-points, 162-point k-mesh for the optics, 119 bands, k·p interpolation between the k-points): 89 s on 4 vCPUs (AMD EPYC)."]}}